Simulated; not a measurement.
{"property": "adsorption energy", "adsorbate": "AlMeCl2", "adsorbate_name": "dichloro(methyl)aluminium", "adsorbate_formula": "CH3AlCl2", "surface": "bare Mo(110)", "series": ["Adsorption of the methylaluminium chlorides on bare Mo(110), changing the number of Cl", "Adsorption of compounds of Al on bare Mo(110), changing the ligands", "Adsorption of AlMeCl2 on the close-packed faces of bare metals, changing the metal", "Adsorption of AlMeCl2 on the metals, nitrides and oxides that meet in selective deposition, changing the surface"], "definition": "The energy of the slab with one adsorbate, less those of the relaxed clean slab and the free adsorbate, so that a negative one means binding. It has no zero-point, thermal or spin–orbit term.", "method": "Plane-wave PAW DFT, with a dipole correction and Gaussian smearing of 0.2 eV, extrapolated to none. r²SCAN+rVV10 relaxed the slabs at a cutoff of 570 eV with a Γ-centred 3×3 mesh. rev-vdW-DF2 and vdW-DF2 each relaxed the lowest structure and its references again, with no search of its own (so a looser form may be lower in it) and with the slab scaled to its own lattice, at 510 eV (570 for vdW-DF2). The free adsorbate is in a box, at Γ with 0.01 eV of smearing. The DFT code's cutoffs are the middle of a smooth edge, and its single points have its search for lower electronic states. The slab's runs have no spin.", "slab": "The slab was cut from the bulk crystal, with 4 atomic layers. The lowest 2 are held at the bulk's places. Its cell has 64 Mo, and one adsorbate on one side, which is 0.89 per nm².", "search": "The learned potential PET-MAD with D3 and another learned potential proposed poses from 240 starts and 48 further moves. DFT took a few steps in 12 trials, and went on to relax 4. The search was for the whole molecule, and didn't look for its reactions, whose products may lie much lower. Starts were put in contact, so a barrier may lie between the gas and a structure here.", "known_errors": "Against 16 measured energies of NH₃ and small organic molecules on Cu, Ag, Au and Pt, r²SCAN+rVV10 failed our check. It missed them by 0.22 eV on average (31% of their mean), always binding too strongly, and changes between like cases by 0.22 eV (42%). The other methods' errors in the energies were 11% in rev-vdW-DF2, 34% in vdW-DF2 and 55% in RPBE (4 cases). None of those adsorbates had Al or Cl. Against the RPA on its own structures, on Cu, Ru, Mo and TiN, r²SCAN+rVV10 bound molecules more strongly by 0.42 eV on average (44%, in 38 cases), and atoms and radicals by 0.45 eV (12%, in 17). rev-vdW-DF2 did so by 21% and 13%. In 70 random cases, two searches that were at least as thorough as this one differed by over 0.05 eV in five (by up to 1.2 eV, or about 50%), and in a sixth only one of them found a minimum with the molecule whole. So a lower structure is missed in a few per cent or more. In 25 cases, 1.3 to 2 times the area moved the energy by 0.02 eV on average (1%), and 0.19 at most. On ten metallic faces two more held layers moved CO's and O's energies by 0.06 eV on average (2%), and by 0.13 at most.", "notes": ["The energies count from a single molecule, but its vapour can be largely dimers or larger clusters, from which it would bind less strongly."], "adsorption_energy_eV": {"r²SCAN+rVV10": -2.65, "rev-vdW-DF2": -2.43, "vdW-DF2": -1.6}, "agreement": "The 3 functionals agree on the sign. They span 1.05 eV, or 40% of r²SCAN+rVV10's value.", "lower_product_from_another_start": {"about": "So in r²SCAN+rVV10 the whole adsorbate is at best metastable. The barrier to this wasn't calculated and may be high, and other products may lie lower.", "binding": "It is split into CH3Al (bonded to the surface's Mo) and 2 × Cl (bonded to the surface's Mo). Within the adsorbate 2 Al–Cl bonds opened.", "energy_from_the_same_zero_eV": {"r²SCAN+rVV10": -3.77, "rev-vdW-DF2": -3.46, "vdW-DF2": -2.31}}, "log10_of_the_desorption_rate_per_s": {"about": "Only an estimate, which takes the binding energy for the barrier. Its prefactor of 1e16 per second is assumed, and could be off by two or three powers of ten. Each 0.1 eV of error in the energy is about another, and r²SCAN+rVV10 mostly binds too strongly, so the true rate is probably higher, and may lie outside the range. A reaction may come first.", "150 °C": {"r²SCAN+rVV10": -16, "range_over_the_functionals": [-16, -3]}, "300 °C": {"r²SCAN+rVV10": -7, "range_over_the_functionals": [-7, 2]}}, "in_r²SCAN+rVV10": {"geometry": {"about": "A bond here is a distance within 0.4 Å of the sum of two covalent radii, or 0.3 Å with H.", "binding": "Its Al is bonded to 2 Mo of the surface; 1 of its Cl is bonded to 1 Mo of the surface; 1 of its Cl is bonded to 2 Mo of the surface.", "bonds_to_the_surface": {"adsorbate Al (which had bonds to 1 C and 2 Cl) to surface Mo": {"ang": [2.63, 2.95], "bond_index_ICOBI": [0.49, 0.24]}, "adsorbate Cl (which had bonds to 1 Al) to surface Mo": {"ang": [2.54, 2.57, 2.66], "bond_index_ICOBI": [0.32, 0.28, 0.24]}}, "height_of_its_lowest_Cl_over_the_outermost_Mo_ang": 2.26, "its_most_changed_bonds_free_and_adsorbed_ang": {"Al–Cl": [[2.087, 2.446], [2.087, 2.305]], "Al–C": [[1.923, 1.946]], "C–H": [[1.09, 1.093], [1.093, 1.092], [1.092, 1.093]]}, "angles_free_and_adsorbed_deg": {"at its bonded Al": [[116.7, 121.2, 122.1], [102.5, 103.3, 105.8]]}, "largest_move_in_the_slab_but_for_H_ang": {"Mo": 0.13}, "shortest_distance_to_its_periodic_images_ang": 6.94}, "parts_of_the_energy_eV": {"straining_the_slab": 0.19, "straining_the_adsorbate": 2.0, "joining_the_two_in_those_shapes": -4.84}, "rVV10's_term_within_the_whole_eV": -0.49, "bader_charges_e": {"net_on_the_adsorbate's_atoms": -0.29, "at_its_closest_bonds_before_and_after": {"adsorbate Cl (which had bonds to 1 Al)": [-0.83, -0.78], "adsorbate Al (which had bonds to 1 C and 2 Cl)": [2.39, 1.97], "surface Mo": [-0.06, -0.51]}}, "dipole_of_the_free_adsorbate_debye": 2.0, "work_function_clean_and_covered_eV": [4.74, 4.64], "d_band_centre_of_the_clean_site_from_the_fermi_level_eV": {"Mo": -0.22}, "other_relaxed_structures": [{"binding": "Its Al is bonded to 2 Mo of the surface; 1 of its Cl is bonded to 2 Mo of the surface; its C is bonded to 1 Mo of the surface.", "closest_bonds": ["adsorbate Al (which had bonds to 1 C and 2 Cl) to surface Mo, 2.63 Å", "adsorbate Cl (which had bonds to 1 Al) to surface Mo, 2.57 Å"], "energy_from_the_same_zero_eV": -2.33}], "structure": {"about": "In Å, from the slab's nearest atom, with z along the outward normal.", "cell_ang": [[10.891, 0.0, 0.0], [-3.63, 10.268, 0.0], [0.0, 0.0, 28.0]], "adsorbate": ["Al 1.87 -0.31 2.26", "C 2.66 0.10 3.99", "H 3.72 -0.17 4.01", "H 2.15 -0.43 4.80", "H 2.58 1.17 4.19", "Cl -0.40 -0.01 2.51", "Cl 2.10 -2.75 2.14"], "nearest_atoms_of_the_slab": ["Mo 0.00 0.00 0.00", "Mo 0.86 -2.55 -0.10", "Mo 2.73 0.06 -0.20", "Mo 3.62 -2.59 -0.04", "Mo 1.80 -5.16 -0.15", "Mo -2.76 0.01 -0.14", "Mo -0.92 2.58 -0.14", "Mo 1.80 2.59 -0.12", "Mo -1.83 -2.58 -0.14", "Mo 4.53 -5.14 -0.12"]}}, "as_the_other_functionals_relaxed_it": {"rev-vdW-DF2": {"lattice_longer_by_percent": 0.1, "bond_from_its_Al_to_Mo_ang": 2.63}, "vdW-DF2": {"lattice_longer_by_percent": 2.7, "bond_from_its_Al_to_Mo_ang": 2.7}}, "orbital_levels_from_the_vacuum_eV": {"about": "An empty level within 1.2 eV of the vacuum is left out.", "r²SCAN+rVV10": {"free_adsorbate": {"highest_filled": -7.84, "lowest_empty": -1.33}}}, "runs_below": "They are those on the slab with its adsorbate, and any that ran out of memory. The references' had like inputs, and are left out with their warnings. The first steps were stopped after six on purpose, which the DFT code can call a failure.", "run_times": ["relaxations with a learned potential, and not DFT (71 atoms): 30 s on one shared H100.", "search for poses with the learned potential PET-MAD-S 1.6.0 and D3 (71 atoms): 408 s on 16 vCPUs (Intel Xeon).", "r²SCAN+rVV10 first steps from several poses in the DFT code, 4 runs (71 atoms): 853 to 4,088 s each on 8 vCPUs (AMD EPYC, Intel Xeon).", "r²SCAN+rVV10 relaxation, 4 runs (71 atoms): 189 to 3,136 s each on 8 vCPUs (AMD EPYC, Intel Xeon).", "run in the DFT code that needed more memory, 2 runs: 310 to 458 s each on 8 vCPUs (AMD EPYC).", "r²SCAN+rVV10 single point (71 atoms): 1,206 s on 16 vCPUs (Intel Xeon).", "r²SCAN+rVV10 single point, 2 runs (71 atoms): 347 to 381 s each on 8 vCPUs (AMD EPYC).", "rev-vdW-DF2 relaxation, 2 runs (71 atoms): 365 to 510 s each on 8 vCPUs (AMD EPYC).", "rev-vdW-DF2 single point, 2 runs (71 atoms): 123 to 200 s each on 8 vCPUs (AMD EPYC, Intel Xeon).", "vdW-DF2 relaxation, 2 runs (71 atoms): 386 to 431 s each on 8 vCPUs (AMD EPYC).", "vdW-DF2 single point, 2 runs (71 atoms): 87 to 215 s each on 16 vCPUs (AMD EPYC, Intel Xeon)."]}